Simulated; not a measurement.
{"formula": "Y4Ru2Rh", "space_group": "R-3m", "property": "orbital make-up of the electronic states", "method": {"name": "r²SCAN, with Löwdin's projections of the states", "program": "our DFT code", "known_error": "In our tests on 61 crystals, our DFT code and VASP agreed within 0.05 eV on a centre and 1 point on a share nine times in ten, but another choice of orbitals often changes a share by 10 to 60% of itself, and typically moves a centre by 0.1 eV, or by 0.3 for an early metal's d and 0.7 for a metal's p."}, "notes": ["Our DFT code projects the states on free atoms' orbitals, made orthogonal by Löwdin's method, and our own script averages over energy, so counts and shares are approximate.", "A shell's centre is the mean energy of the middle 80% of its filled states, over all its element's atoms, and its marks are the means around their 10% and 90% points. Its count includes its share of the bonds, so a formally empty shell has one too.", "Energies are from the Fermi level, and states are counted down to −12 eV, or −17 for Y 4d. A shell may have gaps between its marks, so its centre is a mean and needn't be a level. Weight in a distant band can pull a mark far out, and the centre too.", "Densities of states are of both spins, and are converged to about 5%, except beside narrow peaks and in dips. Those at the Fermi level are averaged over about 0.1 eV, so beside a steep edge they take in its tail.", "The rest of the states lies in shells that aren't named, such as most elements' outer s, or in no orbital, as between the atoms. Most metals' empty p shells aren't projected on, so their neighbours' counts and shares take in part of that weight.", "The d shell of Y is wide enough to take in part of the neighbours' states, so its weight in the filled states and at the Fermi level can be too high."], "values": {"filled_shells": {"Y 4d": {"electrons_per_atom": 2.0, "centre_eV": -1.72, "lower_mark_eV": -3.1, "upper_mark_eV": -0.4}, "Ru 4d": {"electrons_per_atom": 7.6, "centre_eV": -1.41, "lower_mark_eV": -2.5, "upper_mark_eV": -0.7}, "Rh 4d": {"electrons_per_atom": 8.4, "centre_eV": -2.16, "lower_mark_eV": -3.0, "upper_mark_eV": -0.8}}, "states_at_the_fermi_level_per_eV_per_atom": 0.62, "mean_states_per_eV_per_atom_in_ranges_from_the_fermi_level": {"−1.5 to 0 eV": 1.64, "−0.3 to 0 eV": 0.73, "0 to 0.3 eV": 0.55, "0 to 1.5 eV": 0.47}, "shares_at_the_fermi_level_percent": {"Y 4d": 46, "Ru 4d": 21, "Rh 4d": 9, "the rest": 24}, "states_at_the_fermi_level_per_eV_per_atom_of_its_element": {"Y 4d": 0.5, "Ru 4d": 0.45, "Rh 4d": 0.39}}, "structure": {"cell": {"a": 4.802, "c": 23.366}, "sites": [["Y", "6c", 0, 0, 0.1258], ["Y", "6c", 0, 0, 0.3768], ["Ru", "6c", 0, 0, 0.2518], ["Rh", "3a", 0, 0, 0]], "relaxed_in": "r²SCAN", "starting_structure": "a calculated one from the Alexandria database"}, "ground_state": {"method": "r²SCAN", "program": "our DFT code", "energy_above_hull_meV_per_atom": 73, "magnetic_order": "none"}, "notes_on_the_results": {"notes": ["Within 1.5 eV of the Fermi level the density of states, per eV and atom and averaged over about 0.1 eV, is highest (3.31) at −1.35 eV. It stays above half of that from −1.58 to −0.83 eV, which reaches beyond those 1.5 eV. Within 1.5 eV of the Fermi level it is lowest (0.40) at +0.40 eV."]}, "run_times": {"this_property": ["Our DFT code, r²SCAN single point with density of states (7 atoms, 9×9×9 k-mesh, 16×16×16 k-mesh for the density of states): 28 s on 16 vCPUs (AMD EPYC)."]}}